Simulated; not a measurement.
{"formula": "YPdAl4Ge2", "space_group": "R-3m", "property": "phonon-limited electrical resistivity", "method": {"name": "Harmonic phonons and their coupling to the electrons by linear response in r²SCAN, without spin–orbit coupling, and then the Boltzmann equation, whose result our own script scales to the converged plasma energy", "program": "dft", "known_error": "In our tests it gave 0.35 to 1.6 times the measured resistivities of 37 compounds, and typically 0.85 times."}, "notes": ["The mesh of phonons stands for a supercell 14 Å wide. The electrons' smearing of 0.4 eV, with which the phonons were calculated, can hide a weak charge-density wave. For the sums over the Fermi surface, the phonons and their coupling were interpolated onto a much denser mesh.", "The resistivity that is given without an axis is the inverse of the conductivity's mean over directions, the mean free path is a mean too, and the plasma energy a root mean square.", "The wire is a square one along the best of three directions at right angles, whose walls scatter every electron diffusely. Wires in other directions may differ: in our two tests on cubic metals, they gave up to 7% more in NiAl, and about twice as much in ReO₃.", "In our tests on 20 superconductors, λ in r²SCAN was typically 1.5 times the value inferred from experiment."], "caution": "Some of these results are doubtful; see the notes after them.", "structure": {"cell": {"a": 4.146, "c": 31.274}, "sites": [["Y", "3a", 0, 0, 0], ["Pd", "3b", 0, 0, 0.5], ["Al", "6c", 0, 0, 0.1917], ["Al", "6c", 0, 0, 0.4196], ["Ge", "6c", 0, 0, 0.2776]], "relaxed_in": "r²SCAN", "starting_structure": "a calculated one, made by putting other elements into a structure from the Materials Project or the Crystallography Open Database and relaxing it with the learned potential PET-OMat"}, "values": {"resistivity_300K_microohm_cm": 19, "resistivity_by_axis_300K_microohm_cm": {"a": 15, "c": 40}, "resistivity_rise_300K_percent_per_K": 0.39, "resistivity_77K_microohm_cm": 2.2, "resistivity_of_8nm_wire_along_best_of_three_axes_300K_microohm_cm": 34, "current_weighted_mean_free_path_300K_nm": 17, "drude_lifetime_300K_fs": 19, "electronic_thermal_conductivity_by_wiedemann_franz_300K_W_per_m_K": 39, "plasma_energy_eV": 3.7, "plasma_energy_by_axis_eV": {"a": 4.2, "c": 2.5}, "root_mean_square_fermi_speed_1e6_m_per_s": 0.72, "states_of_both_spins_at_fermi_level_per_eV_per_atom": 0.2, "electron_phonon_coupling_lambda": 0.23, "transport_electron_phonon_coupling": 0.24, "phonon_energy_below_which_half_of_the_transport_coupling_lies_meV": 21, "phonon_energy_below_which_half_of_the_resistivity_at_77K_lies_meV": 17}, "ground_state": {"method": "r²SCAN", "program": "dft", "energy_above_hull_meV_per_atom": 0, "magnetic_order": "none"}, "notes_on_the_results": {"notes": ["In μΩ cm, the resistivity is 1207 times the transport coupling, λ_tr, over the square of the plasma energy in eV, times 0.92 for how fully 300 K excites the phonons, and times 0.98 for the rest: the current favours the states that scatter least, and the bands change within kT of the Fermi level. The rise with temperature and the value at 77 K are by Ziman's formula, which at 77 K lay 10 to 80% above the full Boltzmann equation in our tests.", "The mean free path isn't scaled to the converged plasma energy, and its convergence with the mesh for the Fermi surface wasn't checked. With an eighth of the points on the mesh for the Fermi surface, the resistivity comes out within 1%, and the wire's differs by under 1%. The full mesh's density of states is within 3% of the converged one. The phonons' own mesh wasn't refined. At q = (0, 0, 1.5) and q = (0.5, 0, 0.5) in the reciprocal axes of the cell that is given, where a distortion would double the primitive cell, the phonons are merely interpolated, so an instability there could be missed."]}, "run_times": {"this_property": ["r²SCAN single point, 2 runs (8 atoms): 8 s (100 k-points) and 11 s (722 k-points) on 4 vCPUs (Intel Xeon).", "r²SCAN relaxation (8 atoms, 338 k-points, 3 steps): 5 s on 16 vCPUs (Intel Xeon).", "r²SCAN DFPT electron–phonon coupling with its ground state, Boltzmann resistivity and Eliashberg equations (8 atoms, 128 k-points, 16-point q-mesh, 3,456-point fine k- and q-mesh): 6.5 min on 60 vCPUs (Intel Xeon).", "Together these used 6.6 vCPU-hours."]}}